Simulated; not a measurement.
{"fragment": "BO", "formula": "BO", "face": "θ-CuAl₂(001)", "about": "Part of a survey of atoms and small clusters of C, B, Si and P, some with N or O, which a precursor or co-reactant might leave in the thermal atomic layer deposition of CuAl2 on itself. The slab was cut from the crystal at rev-vdW-DF2's lattice (a = 6.044, c = 4.870 Å), and is 7.1 Å thick, with its lowest 55% of atoms held and Al outermost. In rev-vdW-DF2 it had the lowest surface energy of 29 endings of 9 low-index faces that aren't polar, each in its smallest cell, at chemical potentials midway between those of the film's equilibria with its two neighbouring solids. In rev-vdW-DF2's tests of this slab with Cl, CO and an adatom, a finer k-mesh than the energies' moved an energy of adsorption by up to 0.07 eV (5.8%), a wider cell (where the site was the same) by 0.02 eV (1.8%), and more held layers by 0.10 eV (8.0%), where the percentages are of those energies' mean size. The film is taken to be this form of the crystal, though it may grow in another, or be amorphous.", "method": "Plane-wave PAW DFT. rev-vdW-DF2 made the structures and vibrations, from starts that learned potentials proposed, and r²SCAN+rVV10, optB88-vdW and RPBE are single points on those structures. optB88-vdW is close kin to rev-vdW-DF2, so their agreement shows little, and RPBE has no dispersion, so it binds large fragments too weakly. A star marks what is adsorbed. Each fragment is alone in its cell on a clean face, where a film that grows is crowded and rough. Energies are electronic, with no zero-point energy unless they say so. The slab is Al64Cu24, with its lowest 48 atoms held, in a cell of 1.46 nm² by 22.5 Å, with a dipole correction. Its k-mesh is 3×3 for structures and 3×3 for energies, which are extrapolated from a Gaussian smearing of 0.2 eV. Each energy had a search for lower electronic states. rev-vdW-DF2's also tested for a magnet, and the other methods have spin only where it found one. Free molecules and solids were relaxed in rev-vdW-DF2 too, in cells and meshes of their own, and each method has one cutoff for them and the slab. Atoms count as bonded within 1.22 times the sum of their covalent radii plus 0.1 Å, and hollows of different stacking aren't told apart. Wavenumbers are with the slab held still, so by the reduced mass the stretch of a bond to one of its atoms is too low, by up to about half where that atom is much the lighter.", "search": "The learned potential PET-MAD relaxed 40 starts, which were made by docking it at random sites. It then tried 16 changes to the lowest. Another learned potential relaxed 48 more starts. DFT relaxed 5 of the proposed structures.", "known_errors": ["Against 9 binding energies of H, O and small molecules on Ru, Rh and Ir, derived from measurements, the mean absolute error was 0.33 eV (29% of the mean size) in rev-vdW-DF2, 0.49 (43%) in r²SCAN+rVV10, 0.33 (29%) in optB88-vdW and 0.29 (25%) in RPBE. In rev-vdW-DF2, all of them were too strong. RPBE's error is mostly that of NH₃ and two alkanes, which it binds too weakly or not at all. In rev-vdW-DF2, 7 differences between them of over 0.2 eV (0.61 on average) were 25% off, and 100% had the right sign. So rev-vdW-DF2 missed our pass mark (0.2 eV and 25%, with differences under 50% off and 85% right in sign). Trends between faces are barely tested. No measured case had a halogen, a precursor or a large ligand, or was on Mo or a compound.", "No measured case had B, Si, P, a bare cluster or a C–C scission, and the error in an energy of formation grows with each atom.", "A random 75 early fragments were searched again, about three times as hard and from another seed. In rev-vdW-DF2 that found a state over 0.1 eV lower (3% of a mean formation energy) in 6 of them, by at most 0.8 eV. The larger ones among them had had about 50 to 65 starts on PET-MAD, where later ones have 112."], "formation_energy_eV": {"reaction": "BH3(g) + H2O(g) → BO* + 2.5 H2(g)", "rev-vdW-DF2": -1.77, "r²SCAN+rVV10": -1.73, "optB88-vdW": -1.88, "RPBE": -1.34, "range": "0.54 eV, 32% of their mean size (0.15 eV without RPBE)", "signs": "agree"}, "in_rev-vdW-DF2": {"bonded": "B to 3 Al; O to 1 Al", "bonds_to_the_slab_Å": {"B1–Al(s)": [2.2, 2.2, 2.47], "O2–Al(s)": [1.84]}, "own_bonds_Å": {"B1–O2": 1.32}, "bader_charge_e": -1.62, "bader_charges_e": {"B1": 0.0, "O2": -1.62}, "work_function_eV": {"clean": 4.06, "with_it": 4.25}, "largest_move_of_a_slab_atom_Å": 0.48, "poses_and_their_eV_above_it_on_the_structures_mesh": [["B to 3 Al; O to 1 Al", 0.0], ["B to 4 Al and 2 Cu; O to 2 Al", 0.1], ["B to 4 Al and 1 Cu; O to 1 Al", 0.11], ["B to 4 Al and 1 Cu; O to 2 Al", 0.18]], "structure_Å": "B1 0.00 0.00 1.35; O2 -0.87 -0.86 1.84; Al(s) 1.79 -0.64 0.23; Al(s) -1.59 -1.58 0.31; Al(s) -0.64 1.79 0.23"}, "run_times": ["a search for a fragment's poses with the learned potential PET-MAD (90 atoms): 277 s on 16 vCPUs (Intel Xeon).", "relaxations with a learned potential, and not DFT (90 atoms): 5 s on one shared H100.", "rev-vdW-DF2 relaxation of a slab, 6 runs (88 to 90 atoms): 45 to 325 s each on 16 vCPUs (AMD EPYC, Intel Xeon).", "rev-vdW-DF2 single point on a slab, with a search for lower electronic states, 4 runs (88 to 90 atoms): 23 to 281 s each on 16 vCPUs (AMD EPYC).", "r²SCAN+rVV10 single point on a slab, with a search for lower electronic states, 2 runs (88 to 90 atoms): 96 to 383 s each on 16 vCPUs (AMD EPYC, Intel Xeon).", "optB88-vdW single point on a slab, with a search for lower electronic states, 2 runs (88 to 90 atoms): 29 to 42 s each on 16 vCPUs (AMD EPYC).", "RPBE single point on a slab, with a search for lower electronic states, 2 runs (88 to 90 atoms): 28 to 82 s each on 16 vCPUs (AMD EPYC, Intel Xeon).", "rev-vdW-DF2 force constants of an adsorbate by finite differences in the DFT code (90 atoms): 312 s on 16 vCPUs (AMD EPYC)."]}